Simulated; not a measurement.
{"formula": "Ca3Ga2Ge3", "space_group": "Cmcm", "property": "band gap", "method": {"name": "HSE06, without phonons or spin–orbit coupling", "program": "dft", "known_error": "In our tests HSE06 closed several narrow gaps, of up to 0.3 eV, and an optical one of 0.75 eV. A zero can also be false where the real crystal has a lower symmetry."}, "values": {"band_gap_eV": 0.0}, "structure": {"cell": {"a": 4.281, "b": 11.442, "c": 15.041}, "sites": [["Ca", "4c", 0, 0.0466, 0.25], ["Ca", "8f", 0, 0.3436, 0.1081], ["Ga", "8f", 0, 0.3801, 0.6258], ["Ge", "4c", 0, 0.7721, 0.25], ["Ge", "8f", 0, 0.096, 0.0373]], "relaxed_in": "r²SCAN", "starting_structure": "a calculated one from the Alexandria database"}, "ground_state": {"method": "r²SCAN", "program": "dft", "energy_above_hull_meV_per_atom": 87, "band_gap_eV": 0.0, "magnetic_order": "none"}, "run_times": {"this_property": ["HSE06 single point with band energies (16 atoms, 54 k-points, bands at 11 k-points): 34 s on 32 vCPUs (AMD EPYC)."]}}